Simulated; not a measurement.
{"formula": "HoI2Br", "space_group": "C2/m", "property": "relaxed structure and formation energy", "method": {"name": "r²SCAN+rVV10", "program": "our DFT code", "known_error": "On layered crystals in our tests, it missed measured formation enthalpies by 0.08 eV per atom and volumes by 1.9% on average. Its competing phases and elements may have used any of our builds. Put on one zero, their energies agreed within 0.13 meV per atom in nine of ten, but about one magnetic run in fifty ended in another state."}, "notes": ["The values with spin–orbit coupling rest on a further run, with no atom moved. All the others leave it out. In our tests on six compounds, our DFT code and VASP differed by 0.01 eV per atom on average in the coupling's effect on the formation energy.", "The hull is built from a list of measured and predicted phases of these elements, in the same method. Most of those were relaxed by a learned potential and then loosely by DFT, which in a few left the potential's cell as it was.", "Our list of phases has no other structure of this formula, so none was compared.", "Ho is calculated as trivalent, with its 4f electrons held in the core, so their moment and levels are left out. Its PAW file is pslibrary's, regenerated with an added f projector that was set by agreement with VASP.", "Holding 4f in the core leaves false steps in formation energy from one lanthanide to the next. The energy above the hull mostly cancels these steps. A frozen 4f shell overstates the lanthanides' contraction. In our r²SCAN tests against measured cells, insulators' volumes were typically 2% too large with Pr or Nd and 1 to 2% too small with Dy to Tm, against 0.5% too large with Y, La or Lu.", "The gap in r²SCAN+rVV10 is usually too narrow, but the 4f levels that are left out, above all Pr's and Tb's, can really lie inside a wide gap, and make the real one narrower still.", "With spin–orbit coupling a gap in r²SCAN+rVV10 is usually too narrow, so it needn't be nearer the real one than the gap without.", "Its values with spin–orbit coupling are our DFT code's without it, plus the changes that VASP finds in r²SCAN, since our DFT code can't add it with our PAW files that hold 4f electrons in the core."], "structure": {"cell": {"a": 7.419, "b": 12.481, "c": 7.296, "beta": 109.05}, "sites": [["Ho", "4g", 0, 0.1629, 0], ["I", "8j", 0.2488, 0.1689, 0.748], ["Br", "4i", 0.2144, 0, 0.2303]], "relaxed_in": "r²SCAN+rVV10", "before_relaxation": {"source": "a calculated one from the Open Quantum Materials Database", "space_group": "C2/m", "cell": {"a": 7.575, "b": 12.702, "c": 7.589, "beta": 109.24}, "sites": [["Ho", "4g", 0, 0.1627, 0], ["I", "8j", 0.2443, 0.1733, 0.7555], ["Br", "4i", 0.2056, 0, 0.2239]]}}, "values": {"formation_energy_eV_per_atom": -1.775, "energy_above_hull_meV_per_atom": 9, "band_gap_eV": 3.12, "gap_is_direct": false, "least_direct_gap_eV": 3.17, "density_g_per_cm3": 5.19, "volume_Å3_per_atom": 39.91, "magnetic_order_without_4f_moments": "none", "formation_energy_with_spin_orbit_eV_per_atom": -1.756, "band_gap_with_spin_orbit_eV": 2.99, "least_direct_gap_with_spin_orbit_eV": 3.03, "dimensions_of_bonding": 2, "is_polar": false, "nearest_neighbours_Å": {"Ho–Br": 2.78, "Ho–I": 3.0}, "neighbours": {"Ho": "2 Br at 2.78 Å and 4 I at 3.00 Å [HoBr₂I₄ octahedron, angles 86 to 92°]", "I": "2 Ho at 3.00 Å (91° apart)", "Br": "2 Ho at 2.78 Å (94° apart)"}, "lowest_mixture_of_other_formulas": [{"formula": "HoI3", "space_group": "R-3", "share_of_atoms": 0.667, "formation_energy_eV_per_atom": -1.611, "structure_is_by_analogy": true}, {"formula": "HoBr3", "space_group": "C2/m", "share_of_atoms": 0.333, "formation_energy_eV_per_atom": -2.129, "structure_is_by_analogy": true}], "energy_above_that_mixture_meV_per_atom": 9}, "notes_on_the_results": {"notes": ["DFT reaches this structure both by itself and after a learned potential has taken the relaxation's first steps. No distortion of lower symmetry was looked for, except any that an order of spins or orbitals brings, so the crystal may be unstable against one.", "Through its 4 I and 2 Br, Ho shares edges with 3 Ho.", "The strongest bonds, judged by their lengths, form layers, and the shortest contact between those is I–I at 4.15 Å.", "The formation energy is relative to hcp Ho (taken without spin, though weak 5d moments would lower that metal by about 20 meV per atom in r²SCAN with 4f frozen), solid I₂ and solid Br₂.", "No moments survive from a start with parallel spins.", "The band gap is indirect, from the zone-boundary point k = (0, 1, 0) to the zone-boundary point k = (0.5, 0.5, −0.5). The least direct gap lies at the zone-boundary point k = (0, 1, 0). Here k is in the reciprocal axes of the conventional cell.", "In VASP's r²SCAN, the gap with spin–orbit coupling is 3.03 eV, against 3.17 eV without it. Its band edges weren't searched for again with spin–orbit coupling, so its gap with that may be too wide."]}, "run_times": {"relaxation_and_ground_state": ["The learned potential PET-OMat, first guess at the structure, which DFT may not use (8 atoms): 12 s on 4 vCPUs (AMD EPYC).", "Our DFT code, r²SCAN+rVV10 single point, 2 runs (8 atoms, 3×3×3 k-mesh, spin-polarised): 9 to 10 s each on 4 vCPUs (AMD EPYC).", "Our DFT code, r²SCAN+rVV10 relaxation, 4 runs (8 atoms): from 14 s (3×3×3 k-mesh, 5 steps) to 30 s (3×3×3 k-mesh, 8 steps) on 4 vCPUs, summing to 82 s.", "Our DFT code, r²SCAN+rVV10 relaxation (8 atoms, 5×5×5 k-mesh, 2 steps): 5 s on 16 vCPUs (AMD EPYC).", "Our DFT code, r²SCAN+rVV10 single point with band energies (8 atoms, 30 k-points, bands at 78 k-points): 11 s on 16 vCPUs (Intel Xeon).", "Our DFT code, r²SCAN+rVV10 single point with band energies (8 atoms, 30 k-points, bands at 13 k-points): 6 s on 4 vCPUs (AMD EPYC)."]}}